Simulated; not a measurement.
{"formula": "Ag5Au2Bi", "space_group": "Immm", "property": "optical response and colour of a metal", "method": {"name": "r²SCAN", "program": "dft", "known_error": "In our tests on 21 metals, its reflectance near 633 nm missed the measured one by 4 percentage points in the median, but by 19 to 28 in copper, TiN and AuAl₂, and in an earlier test by 38 in VN."}, "notes": ["The spectrum is that of independent particles, without local fields or spin–orbit coupling. The free electrons' damping isn't calculated, but taken as 0.1 eV. The transitions between bands are smeared by 0.1 eV, and their lifetimes, which would smooth peaks and dips, are left out.", "A reflectance is a flat surface's at normal incidence, and the colour is that of its mirror reflection in daylight. They and ε are means over polarisations. The film is free-standing and has that mean ε, and the sunlight is AM1.5G. The sphere is far smaller than the wavelength, and a value for a range is a mean over photon energy.", "r²SCAN puts the filled d bands of Ag and Au too high, so any transitions from them begin too low, in a true metal by some tenths of an eV.", "The lowest plasmon is taken as the first energy at which ε₁ rises through zero with an ε₂ under 2, or under 5 if that zero is sharp."], "values": {"unscreened_plasma_energy_of_free_electrons_eV": 6.4, "least_unscreened_plasma_energy_over_polarisations_eV": 6.25, "polarisation_of_plasmon_and_onset": "none, as they are those of the mean ε", "lowest_plasmon_eV": null, "interband_onset_eV": null, "reflectance_percent": {"450 nm": 69, "550 nm": 74, "633 nm": 75, "650 nm": 75}, "permittivity_at_633_nm": {"ε1": -17, "ε2": 15}, "interband_ε2": {"0.5 eV": 87, "0.75 eV": 54, "1 eV": 46, "1.25 eV": 31, "1.5 eV": 21, "2 eV": 14, "3 eV": 5.5, "5 eV": 4.7}, "plasmonic_quality_−ε1/ε2_at_633_nm": 1.1, "colour_CIELAB": {"L*": 89, "a*": -1, "b*": 4, "C*": 4}, "sunlight_absorbed_by_an_opaque_piece_percent": 24, "daylight_through_a_10_nm_film_percent": 28, "width_of_hyperbolic_range_eV": 0.0, "absorption_of_a_small_sphere_in_water_um2_per_um3": {"400 to 700 nm": 21, "700 to 1350 nm": 3.0}, "mean_interband_ε2_from_800_to_2500_nm": 44}, "structure": {"cell": {"a": 3.021, "b": 9.173, "c": 11.098}, "sites": [["Ag", "2a", 0, 0, 0], ["Ag", "8l", 0, 0.2757, 0.3682], ["Au", "4i", 0, 0, 0.2507], ["Bi", "2d", 0.5, 0, 0.5]], "relaxed_in": "r²SCAN", "starting_structure": "a calculated one from the Alexandria database"}, "ground_state": {"method": "r²SCAN", "program": "dft", "energy_above_hull_meV_per_atom": 105, "magnetic_order": "none"}, "notes_on_the_results": {"notes": ["The free electrons' plasma energy is 6.40 eV (6.2 along a, 6.4 along b and 6.5 along c). The mean ε₁ first rises through zero at 7.95 eV, but with an ε₂ of 2.4 that is too damped to count as a plasmon. With such a loss a zero counts only if its width is under a fifth of its energy, and this one's width is more than that energy. The mean ε has no plasmon up to 22 eV.", "The mean ε₂ of the transitions between bands is already over 1 at 0.3 eV, the lowest energy that is looked at, so no onset is given.", "At 633 nm, depending on the polarisation, it reflects 75% along a, 70% along b and 79% along c, a contrast of 10 points by the unrounded values.", "The absorption of a small sphere of it in water has no strong, clear peak between 0.5 and 5 eV, but rises to 97 μm² per μm³ by 5 eV. The sphere's plasmon needs ε₁ near −3.5 and a small ε₂.", "From 7.59 eV to 8 eV, the highest that is looked at, ε₁ is negative for one polarisation and positive for another, and that is the widest of several such stretches. But to count as hyperbolic it has to be larger in size than ε₂ in both, and no such range is 0.05 eV wide. Within that stretch it comes nearest at 7.94 eV, where ε is −0.05 + 2.0i along a, 0.33 + 2.7i along b and −0.30 + 2.5i along c."]}, "run_times": {"this_property": ["r²SCAN single point with independent-particle optics (8 atoms, 375 k-points, 121 bands, k·p interpolation between the k-points): 4.8 min on 4 vCPUs (Intel Xeon)."]}}